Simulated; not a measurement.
{"formula": "RbLiSiF6", "space_group": "P312", "property": "orbital make-up of the electronic states", "method": {"name": "r²SCAN, with Löwdin's projections of the states", "program": "our DFT code", "known_error": "In our tests on 61 crystals, our DFT code and VASP agreed within 0.05 eV on a centre and 1 point on a share nine times in ten, but another choice of orbitals often changes a share by 10 to 60% of itself, and typically moves a centre by 0.1 eV, or by 0.3 for an early metal's d and 0.7 for a metal's p."}, "notes": ["Our DFT code projects the states on free atoms' orbitals, made orthogonal by Löwdin's method, and our own script averages over energy, so counts and shares are approximate.", "A shell's centre is the mean energy of the middle 80% of its filled states, over all its element's atoms, and its marks are the means around their 10% and 90% points. Its count includes its share of the bonds, so a formally empty shell has one too.", "What a shell has below the lowest energy that is counted, as in the 2s bands of N, O and F, is left out, so its count can be short.", "Energies are from the valence-band top, and states are counted down to −12 eV, or −17 for Rb 4p. A shell may have gaps between its marks, so its centre is a mean and needn't be a level. Weight in a distant band can pull a mark far out, and the centre too.", "The shares of the highest filled and the lowest empty state are means over any states that are degenerate with them. Those within 0.3 eV can differ, since a flatter band nearby can outweigh that state.", "These states are calculated without spin–orbit coupling, which would split Rb 4p.", "The remaining notes are on the crystal's structure and ground state.", "The gap of a halide in r²SCAN is typically 25 to 35% too narrow, by our tests."], "caution": "Some of these results are doubtful; see the notes after them.", "values": {"filled_shells": {"Rb 4p": {"electrons_per_atom": 6.0, "centre_eV": -6.26, "lower_mark_eV": -6.5, "upper_mark_eV": -5.3}, "Si 3p": {"electrons_per_atom": 0.6, "centre_eV": -3.75, "lower_mark_eV": -3.9, "upper_mark_eV": -3.2}, "F 2p": {"electrons_per_atom": 5.7, "centre_eV": -1.67, "lower_mark_eV": -4.1, "upper_mark_eV": -0.1}}, "shares_within_0.3_eV_of_the_valence_band_top_percent": {"F 2p": 99, "the rest": 1}, "shares_within_0.3_eV_of_the_conduction_band_bottom_percent": {"F 2p": 1, "the rest": 98}, "shares_of_the_highest_filled_state_percent": {"F 2p": 99, "the rest": 1}, "shares_of_the_lowest_empty_state_percent": {"the rest": 100}}, "structure": {"cell": {"a": 5.017, "c": 6.01}, "sites": [["Rb", "1a", 0, 0, 0], ["Li", "1d", "1/3", "2/3", 0.5], ["Si", "1f", "2/3", "1/3", 0.5], ["F", "6l", 0.3993, 0.0479, 0.6624]], "relaxed_in": "r²SCAN", "starting_structure": "a calculated one from the Alexandria database"}, "ground_state": {"method": "r²SCAN", "program": "our DFT code", "energy_above_hull_meV_per_atom": 17, "magnetic_order": "none"}, "notes_on_the_results": {"notes": ["The highest energy at which Rb 4p holds most of the states is −6.18 eV, and the next band begins 0.25 eV above that.", "The rest of the states lies in shells that aren't named, such as most elements' outer s, or in no orbital, as between the atoms. At the conduction-band bottom it is so large that the named shells are a poor description. Most metals' empty p shells aren't projected on, so their neighbours' counts and shares take in part of that weight."]}, "run_times": {"this_property": ["Our DFT code, r²SCAN single point with density of states (9 atoms, 144 k-points, 1,521-point k-mesh for the density of states): 19 s on 16 vCPUs (Intel Xeon)."]}}